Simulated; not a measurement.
{"formula": "ZnSe", "space_group": "F-43m", "property": "the gap's shift by zero-point motion and by warming, and its slope", "method": {"name": "the gap with temperature, starting from the crystal as relaxed in r²SCAN", "program": "VASP 6.6.1; our DFT code; the learned potential PET-OMAD; the learned potential PET-MAD", "settings": {"functional": "r2SCAN"}, "run_in": "r²SCAN", "by_quantity": ["band gap: r²SCAN's gap plus its shift to 300 K, by r²SCAN's harmonic phonons, and in part a learned potential's expansion of a structure that it relaxed and DFT didn't", "slope of the gap with temperature, zero-point shift of the gap: r²SCAN's harmonic phonons, and in part a learned potential's expansion of a structure that it relaxed and DFT didn't"], "in_general": "Second-order perturbation theory (Allen, Heine and Cardona, non-adiabatic) shifts the ground state's band edges by PBEsol's or r²SCAN's harmonic phonons, corrected for long polar waves. Thermal expansion comes from a learned potential, which relaxes the crystal itself, and its effect from the ground state's method. Anharmonicity, spin–orbit coupling and excitons are omitted. PBE's zero-point shifts mostly lie within 25% of measured ones (Miglio and others, 2020), and slopes are usually too gentle. A run that names no functional takes r²SCAN where the tool allows that for the crystal, and otherwise PBEsol. In our tests on 15 crystals, r²SCAN's zero-point shifts were 40% over measured ones at the median. PBEsol's shifts are ABINIT's or Quantum ESPRESSO 7.5's, with our own pseudopotentials. r²SCAN's are VASP's, from displaced supercells. Our scripts join the sums and work out α, the expansion, supercells' force constants and, outside ABINIT, the longest waves."}, "caution": "Some of these results are doubtful; see the notes after them.", "values": {"zero-point_shift_of_the_gap_with_r²SCAN's_phonons_in_meV": -78, "shift_of_the_gap_at_300_K_from_the_static_crystal's_with_r²SCAN's_phonons_in_meV": -173, "change_of_the_gap_with_temperature_near_300_K_with_r²SCAN's_phonons_in_meV/K": -0.447, "change_of_the_gap_with_temperature_near_300_K_at_a_fixed_lattice_with_r²SCAN's_phonons_in_meV/K": -0.357, "zero-point_shift_of_the_gap_at_a_fixed_lattice_with_r²SCAN's_phonons_in_meV": -60, "shift_of_the_gap_at_300_K_at_a_fixed_lattice_with_r²SCAN's_phonons_in_meV": -140, "band_gap_at_300_K_with_r²SCAN's_phonons_in_eV": 1.69, "Fröhlich_coupling_α_of_the_more_strongly_coupled_carrier_with_r²SCAN's_phonons": 0.9}, "structure": {"cell": {"a": 5.666}, "sites": [["Zn", "4a", 0, 0, 0], ["Se", "4c", 0.25, 0.25, 0.25]], "relaxed_in": "r²SCAN", "starting_structure": "a measured one from the Crystallography Open Database"}, "notes_on_the_results": {"notes": ["The gap with temperature, by the non-adiabatic theory of Allen, Heine and Cardona in VASP, with r²SCAN's electrons and harmonic phonons in the ground state's own cell. Between the ground state's band edges this calculation has a gap of 1.86 eV.", "At a fixed lattice, zero-point motion moves the valence edge (at Γ) by +35 meV and the conduction edge (at Γ) by −24, and so the gap by −60. At 300 K these are +74, −65 and −140 meV.", "For comparison, the long-range field of polar phonons alone would bind a hole by 26 meV (α = 0.86, with ⟨√m⟩² = 0.64 electron masses), and an electron by 12 meV (α = 0.38, with ⟨√m⟩² = 0.13 electron masses). That is Fröhlich's αħω, with ε∞ = 6.4, ε₀ = 9.5 and a mean polar phonon of 31 meV. The Born charges and ε∞ are by perturbation theory in our DFT code, with r²SCAN.", "The phonons' mean energy is 19 meV. The atoms' root mean square displacements along one axis at 0 and 300 K are, in pm: Zn 4.9 and 11.7; Se 4.2 and 10.2.", "The thermal expansion is by the quasi-harmonic approximation to first order, in the learned potential PET-OMAD, on a structure that the potential relaxed and DFT didn't. Put on the ground state's own cell, it changes the volume by +0.42% at 0 K and +0.78% at 300 K. In r²SCAN that moves the gap by −18 and −33 meV, with a slope of −0.090 meV/K near 300 K. A second learned potential, PET-MAD, gives its own expansion, likewise of a structure that it relaxed, by which the gap in r²SCAN moves by −19 and −41 meV, with a slope of −0.116 meV/K. Such potentials' expansions are typically 10 to 20% off measurement.", "In all, the gap lies −78 meV from the static crystal's at 0 K, and −173 meV at 300 K. Near 300 K it changes by −0.447 meV/K: −0.357 by vibrations and −0.090 by expansion. With r²SCAN's static gap of 1.86 eV, that leaves 1.69 eV at 300 K.", "The phonons were calculated in one supercell, of 54 atoms and with one wave vector for its electrons, and interpolated to a mesh of 28×28×28, with a correction for longer polar waves. Halving that mesh moves the shifts at 0 and 300 K by 11 and 5 meV, and the slope by 0.02 meV/K. The interpolation has the atoms' dipoles but not their quadrupoles, which overstates the piezoelectric coupling to sound, and can steepen the gap's fall by a few hundredths of a meV/K."], "on_the_method": {"caveats": ["A second learned potential, PET-MAD, gives its own expansion, likewise of a structure that it relaxed, by which the gap in r²SCAN moves by −19 and −41 meV, with a slope of −0.116 meV/K. Such potentials' expansions are typically 10 to 20% off measurement."]}}, "run_times": {"this_calculation": ["Our DFT code, r²SCAN single point, 8 runs (2 atoms): from 1 s (7×7×7 k-mesh) to 4 s (9×9×9 k-mesh) on 4 vCPUs (Intel Xeon), summing to 21 s.", "Our DFT code, r²SCAN DFPT permittivity and Born charges with their ground state (2 atoms, 7×7×7 k-mesh, 8×8×8 k-mesh for the field's response in a reduced basis): 30 s on 4 vCPUs (Intel Xeon 6975P-C).", "The learned potential PET-OMAD, relaxation, and quasi-harmonic phonons in supercells (2-atom unit cell): 25 s on 4 vCPUs (AMD EPYC).", "Our DFT code, r²SCAN single point with band energies, 7 runs (2 atoms, 6×6×6 k-mesh, bands at 32 k-points): 2 to 4 s each on 4 vCPUs (Intel Xeon), summing to 20 s.", "The learned potential PET-MAD, relaxation, and quasi-harmonic phonons in supercells (2-atom unit cell): 24 s on 4 vCPUs (AMD EPYC)."]}}